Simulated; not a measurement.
{"material": "amorphous As₅₁Ge₅Se₄₄", "family": "chalcogenide glasses", "design": {"Ge": 5, "As": 51, "Sb": 0, "Si": 0, "Ga": 0, "chalcogens": {"Se": 100}}, "nominal_atomic_percent": {"As": 51, "Ge": 5, "Se": 44.0}, "method": "A learned potential (a NEP fitted to r²SCAN-D3) cooled 16 melts of about 400 atoms from 1400 K at 0.5 K/ps in LAMMPS. The melts were cooled under 0.1 GPa, which was then released. The densities and neighbours are the potential's, at 300 K, over the 16 that stayed amorphous. The mean coordination counts an atom's neighbours, which lie within 1.18 times the sum of the covalent radii. The neighbours are counted in the same way. The rest are means over small cells, which the potential quenched faster. r²SCAN-D3 in the DFT code relaxed the atoms without spin, in a cell whose volume the potential had set, and HSE06 was run on the result. A gap lies between a cell's highest filled and lowest empty levels at Γ. The gap without tail states leaves about four orbitals per hundred atoms out of each band. The formation energy is from the elements' crystals, with no correction. The quench is many orders of magnitude faster than any real melt's, and the glass has no hydrogen or pores, so a deposited film may be denser or lighter. This composition may crystallise or unmix when it is really melted. In tests r²SCAN-D3 lowered the potential's resting cells by 20 to 75 meV/atom, so the potential's structures are approximate.", "check_against_measurements": {"summary": "This method's density was compared with 44 bulk chalcogenide glasses. It was 5% low on average and 12% low at worst, and a change between any two was off by 4.4% (root mean square). Between like glasses of one series it did no better than keeping the volume of an atom constant. The error follows the composition, for a reason that is unchecked. Ge–As–Se glasses with at most 25% Ge and at least 60% Se were 6 to 10% too light and GeS₂ 12%, while selenides with 33 to 40% Ge were within 2%, glasses with Ga within about 3%, and tellurides 0 to 5% too light. The number density is the same quantity over the known mean mass, so it has the same errors. No deposited film was compared, and nor was any gap, formation energy or coordination number.", "properties": {"density": {"bar": "met", "least_change_taken_as_resolved": "13%"}, "number density": {"bar": "met", "least_change_taken_as_resolved": "13%"}}}, "density_g_per_cm3": {"mean": 4.264, "standard_error": 0.009}, "atoms_per_nm3": {"mean": 33.528, "standard_error": 0.074}, "mean_coordination": {"mean": 2.624, "standard_error": 0.002}, "formation_energy_ev_per_atom": {"mean": 0.0, "standard_error": 0.003}, "r2scan_gap_ev": {"mean": 0.751, "standard_error": 0.108}, "r2scan_gap_without_tail_states_ev": {"mean": 1.536, "standard_error": 0.02}, "hse06_gap_ev": {"mean": 1.088, "standard_error": 0.141}, "hse06_gap_without_tail_states_ev": {"mean": 1.986, "standard_error": 0.024}, "each_glass_density_g_per_cm3": [4.279, 4.331, 4.257, 4.295, 4.262, 4.31, 4.258, 4.226, 4.311, 4.231, 4.252, 4.208, 4.289, 4.198, 4.276, 4.242], "neighbours": {"As": {"As": {"number": 1.566, "distance_angstrom": 2.515}, "Ge": {"number": 0.054, "distance_angstrom": 2.476}, "Se": {"number": 1.397, "distance_angstrom": 2.426}}, "Ge": {"As": {"number": 0.553, "distance_angstrom": 2.476}, "Ge": {"number": 0.006, "distance_angstrom": 2.521}, "Se": {"number": 3.434, "distance_angstrom": 2.388}}, "Se": {"As": {"number": 1.619, "distance_angstrom": 2.426}, "Ge": {"number": 0.39, "distance_angstrom": 2.388}, "Se": {"number": 0.003, "distance_angstrom": 2.345}}}, "small_cells": {"asked": 6, "relaxed": 6, "with_hse06": 6, "whose_relaxation_ended_early": 0, "with_crystalline_order": 0}, "run_times": ["a learned potential's quench at 0.5 K/ps in LAMMPS, 4 melts to a run, 4 runs (400 atoms): 4,381 to 7,207 s each on 4 vCPUs (AMD EPYC, Intel Xeon).", "a learned potential's quench of 6 small cells in LAMMPS (79 atoms): 248 s on 4 vCPUs (AMD EPYC).", "r²SCAN-D3 relaxation, 6 runs (79 to 82 atoms): 265 to 395 s each on 16 vCPUs (AMD EPYC, Intel Xeon).", "r²SCAN-D3 single point, 6 runs (79 to 82 atoms): 9 to 26 s each on 16 vCPUs (AMD EPYC, Intel Xeon).", "HSE06 single point, 6 runs (79 to 82 atoms): 31 to 87 s each on 16 vCPUs (AMD EPYC, Intel Xeon)."]}